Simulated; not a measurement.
{"series": "Single impacts of Ar on bare GaN(10-10), along the normal, aimed at a point 0.1 Å from the highest atom, which is N", "what_changes": "the impact's energy", "about": "These values are gathered from the members' own records, and the series may have further members that aren't given here. A pair of members is compared in the methods that have both. The methods disagree on it if two put it in opposite orders, each by more than any stated margin, and it's otherwise too close to tell if one is within that margin. Signs are counted likewise. A percentage is null where the mean size is within the margin. Agreement between methods doesn't show that they're right.", "quantities": [{"quantity": "the share of its energy that the projectile takes away, in %", "methods_and_checks": ["Each value is from one trajectory of a neutral atom into a slab at rest, by Born–Oppenheimer dynamics in VASP in the functional that is named. It hasn't been checked against measurements. The periodic cells are small, which can change what leaves and the damage. Such cells were tested against much larger ones with Ar, on a learned potential. Where either cell lost an atom off its top, both lost as many in about 70%. The counts of broken bonds differed by 28% of their mean. Bonds are judged by distance."], "members": [{"member": "15 eV", "note": "In r²SCAN: The Ar is reflected, and keeps 2.74 eV (18.2% of its energy). Nothing else leaves within 506 fs. No bond is left broken or new. Its own record lists a doubt.", "r²SCAN": 18.2}, {"member": "25 eV", "note": "In r²SCAN: The Ar is reflected, and keeps 1.36 eV (5.4% of its energy). Nothing else leaves within 369 fs. The computing time ran out before the impact was over, so the slab wasn't relaxed. The run in r²SCAN was stopped early, at 369 fs. Its own record lists a doubt.", "r²SCAN": 5.4}]}, {"quantity": "the projectile's greatest depth beneath the host's highest atom, in Å", "methods_and_checks": ["Each value is from one trajectory of a neutral atom into a slab at rest, by Born–Oppenheimer dynamics in VASP in the functional that is named. It hasn't been checked against measurements."], "members": [{"member": "15 eV", "note": "Its own record lists a doubt.", "r²SCAN": -0.86}, {"member": "25 eV", "note": "The run in r²SCAN was stopped early, at 369 fs. Its own record lists a doubt.", "r²SCAN": -0.27}]}, {"quantity": "the greatest kinetic energy of any of the slab's atoms, in eV", "methods_and_checks": ["Each value is from one trajectory of a neutral atom into a slab at rest, by Born–Oppenheimer dynamics in VASP in the functional that is named. It hasn't been checked against measurements."], "members": [{"member": "15 eV", "note": "Its own record lists a doubt.", "r²SCAN": 6.87}, {"member": "25 eV", "note": "The run in r²SCAN was stopped early, at 369 fs. Its own record lists a doubt.", "r²SCAN": 9.02}]}, {"quantity": "the potential energy at the step with the greatest force on the projectile, in eV", "methods_and_checks": ["Single points in VASP on structures from one r²SCAN trajectory for each member, counted from the slab at rest and the projectile far away. All the methods share those structures, and what an impact leaves is partly chance, so their agreement doesn't make a jump between members a trend. No such energy has been checked against a measurement."], "members": [{"member": "15 eV", "note": "Its own record lists a doubt.", "r²SCAN": 6.18, "r²SCAN+rVV10": 6.0, "PBEsol": 5.62, "RPBE": 6.49}, {"member": "25 eV", "note": "The run in r²SCAN was stopped early, at 369 fs. Its own record lists a doubt.", "r²SCAN": 11.03, "r²SCAN+rVV10": 10.78, "PBEsol": 10.1, "RPBE": 11.43}], "agreement": {"margin": 0.2, "all methods": {"on_each_member's_sign": {"agree": 2, "disagree": 0}, "on_each_pair's_order": {"agree": 1, "disagree": 0}}, "r²SCAN+rVV10 against r²SCAN": {"on_each_member's_sign": {"agree": 2, "disagree": 0}, "on_each_pair's_order": {"agree": 1, "disagree": 0}, "mean_difference": -0.215, "mean_absolute_difference_as_percent_of_the_mean_size": 2.5, "mean_absolute_difference_in_changes_between_members_as_percent_of_their_mean_size": 1.4}, "PBEsol against r²SCAN": {"on_each_member's_sign": {"agree": 2, "disagree": 0}, "on_each_pair's_order": {"agree": 1, "disagree": 0}, "mean_difference": -0.745, "mean_absolute_difference_as_percent_of_the_mean_size": 8.7, "mean_absolute_difference_in_changes_between_members_as_percent_of_their_mean_size": 7.6}, "RPBE against r²SCAN": {"on_each_member's_sign": {"agree": 2, "disagree": 0}, "on_each_pair's_order": {"agree": 1, "disagree": 0}, "mean_difference": 0.355, "mean_absolute_difference_as_percent_of_the_mean_size": 4.1, "mean_absolute_difference_in_changes_between_members_as_percent_of_their_mean_size": 1.9}}}]}